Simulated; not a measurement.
{"formula": "ZnAlVO4", "space_group": "Imma", "property": "effective masses", "method": {"name": "r²SCAN+U without spin–orbit coupling or phonons, as the bare bands' conductivity masses, averaged over each edge's carriers at 300 K", "program": "The DFT code and BoltzTraP2 26.3.1"}, "notes": ["A carrier's mass is the harmonic mean over directions.", "The distance to the next band is the least at one k-point, among the states within 0.1 eV of the edge.", "The masses are averaged over magnetic domains.", "The moments are held in their order, which a real crystal may have lost at 300 K. Another order, even of nearly the same energy, can halve or double a heavy mass.", "Values are capped at 50 mₑ. A heavier mass is only rough, and the interpolation's noise can make it far too light.", "These masses can depend strongly on the U, and with the same U two codes differed by a quarter in one of our tests. Real carriers in such a crystal may hop as small polarons, which are left out.", "The remaining notes are on the crystal's structure and ground state.", "In our tests on oxides, the gap in r²SCAN with a U missed measured ones by 0.5 eV on average, and was about as often too wide as too narrow.", "r²SCAN+U can choose the wrong magnetic order, or give one to a crystal that really has none."], "caution": "Some of these results are doubtful; see the notes after them.", "values": {"electron_mass_mₑ": 4.7, "electron_masses_by_direction_mₑ": {"along b": 2.4, "along a": 4.7, "along c": "over 50"}, "electron_density_of_states_mass_mₑ": 5.4, "effective_density_of_conduction_states_at_300_K_per_cm3": 3.1e+20, "distance_to_the_next_conduction_band_of_its_spin_eV": 0.71, "hole_mass_mₑ": 10, "hole_masses_by_direction_mₑ": {"along b": 6.9, "along a": 7.4, "along c": "over 50"}, "hole_density_of_states_mass_mₑ": 12, "effective_density_of_valence_states_at_300_K_per_cm3": 9.8e+20, "distance_to_the_next_valence_band_of_its_spin_eV": 0.03}, "structure": {"cell": {"a": 5.744, "b": 5.838, "c": 8.394}, "sites": [["Zn", "4e", 0, 0.25, 0.6273], ["Al", "4c", 0.25, 0.25, 0.25], ["V", "4a", 0, 0, 0], ["O", "8h", 0, 0.0316, 0.2436], ["O", "8i", 0.2341, 0.25, 0.0213]], "relaxed_in": "r²SCAN+U (U = 1 eV on V)", "starting_structure": "a calculated one from the Alexandria database"}, "ground_state": {"method": "r²SCAN+U", "program": "dft", "energy_above_hull_meV_per_atom": 20, "magnetic_order": "antiferromagnetic"}, "notes_on_the_results": {"notes": ["Electrons: 2.44 mₑ along b, 4.65 along a and 100 along c, with a harmonic mean of 4.72. Their density-of-states mass, with all bands and valleys, is 5.35 mₑ. At the edge's own wavevector, the next band of its spin lies 0.93 eV higher. Among the states within 0.1 eV of the edge, that vertical distance falls to about 0.71 eV.", "Holes: 6.93 mₑ along b, 7.43 along a and 52 along c, with a harmonic mean of 10.1. Their density-of-states mass, with all bands and valleys, is 11.5 mₑ. At the edge's own wavevector, the next band of its spin lies 0.15 eV lower. Among the states within 0.1 eV of the edge, that vertical distance falls to about 0.03 eV.", "The gap of these bands, 1.23 eV, is well under HSE06's, 2.76, but HSE06 can overstate the gaps of such compounds, so either may be the nearer.", "The magnetic cell is twice as large as the crystal's primitive cell. That folds the bands, so the next band can be the same one, brought from another wavevector."], "on_the_method": {"known_error": "We have no test on magnets or on bands as narrow as its electrons' and holes', whose masses depend strongly on the functional and the U, and whose real carriers often hop as small polarons."}}, "run_times": {"this_property": ["r²SCAN+U single point with band energies, 6 runs (28 atoms, 150 k-points, spin-polarised): from 17 s (bands at 1 k-point) to 76 s (bands at 320 k-points) on 16 vCPUs (AMD EPYC), summing to 4.3 min.", "BoltzTraP2, band interpolation and Boltzmann transport (28 atoms, 12 bands, 517 irreducible k-points): 7 s on 4 vCPUs (AMD EPYC).", "Together these used 69 vCPU-minutes."]}}